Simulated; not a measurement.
{"formula": "RbNaMo3O10", "space_group": "Pnma", "property": "Bader charges", "method": {"name": "r²SCAN, with Bader's analysis of the density", "program": "our DFT code", "known_error": "In our tests on over 100 crystals, our DFT code's and VASP's mean charges of an element differed by 0.01 e in the median, and by about 0.3 e at most, in perchlorates, where our DFT code's match a calculation with all the electrons."}, "notes": ["Sites are numbered by element in the order of the structure's list, and are given only where an element's atoms differ by 0.05 e or more.", "A Bader charge is not an oxidation state: in a salt it's usually smaller, and in an alloy it also counts how the atoms share the space.", "Our own script averages the atoms' charges, and gives any maximum of the density on a bond between two like atoms of a non-metal or metalloid to those atoms.", "The remaining notes are on the crystal's structure and ground state.", "In a wide-gap oxide of Ti, V, Nb, Ta, Mo or W, the gap in r²SCAN is typically 0 to 15% below the measured edge of absorption, by our tests."], "values": {"mean_charges_e": {"Rb": 0.92, "Na": 0.9, "Mo": 2.79, "O": -1.02}, "charges_of_unlike_sites_e": {"Mo1": 2.75, "Mo2": 2.8, "O1": -1.17, "O2": -1.02, "O3": -0.86, "O4": -1.17, "O5": -0.92, "O6": -1.17, "O7": -0.89}, "mean_basin_volumes_Å3": {"Rb": 27.7, "Na": 8.4, "Mo": 9.2, "O": 15.9}}, "structure": {"cell": {"a": 7.571, "b": 7.573, "c": 15.633}, "sites": [["Rb", "4c", 0.1447, 0.25, 0.1501], ["Na", "4c", 0.0638, 0.25, 0.773], ["Mo", "4c", 0.2449, 0.25, 0.5549], ["Mo", "8d", 0.1129, 0.5012, 0.3983], ["O", "4c", 0.1154, 0.25, 0.4263], ["O", "4c", 0.2836, 0.25, 0.6649], ["O", "4c", 0.4468, 0.25, 0.5078], ["O", "4c", 0.4402, 0.25, 0.9129], ["O", "8d", -0.0013, 0.033, 0.3043], ["O", "8d", 0.1607, 0.0145, 0.5346], ["O", "8d", 0.1729, 0.0292, 0.8669]], "relaxed_in": "r²SCAN", "starting_structure": "a calculated one from the Materials Project"}, "ground_state": {"method": "r²SCAN", "program": "our DFT code", "energy_above_hull_meV_per_atom": 4, "magnetic_order": "none"}, "run_times": {"this_property": ["Our DFT code, r²SCAN single point with Bader charges (60 atoms, 48 k-points): 37 s on 16 vCPUs (AMD EPYC)."]}}